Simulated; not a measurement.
{"formula": "WCo3", "space_group": "P6_3/mmc", "property": "relaxed structure and formation energy", "method": {"name": "r²SCAN", "program": "dft", "known_error": "On magnetic metals in our tests, it missed measured formation enthalpies by 0.08 eV per atom and volumes by 2% on average."}, "notes": ["A learned potential took the relaxation's first steps, and DFT finished it. No distortion of lower symmetry was looked for, except any that an order of spins or orbitals brings, so the crystal may be unstable against one.", "The values with spin–orbit coupling rest on a further run, with no atom moved and the spins started along c. All the others leave it out.", "The hull is built from a list of measured and predicted phases of these elements, in the same method. Most of those were relaxed by a learned potential and then loosely by DFT, which in a few left the potential's cell as it was.", "In our tests the cohesive energies of 22 transition metals missed by 0.4 eV per atom on average, and a compound carries its elements' errors in proportion.", "The states at the Fermi level are averaged over about 0.1 eV.", "The formation energy is relative to bcc W and ferromagnetic fcc Co (lower in r²SCAN than its usual form).", "r²SCAN puts the magnetic metals Cr, Fe and Co too low in energy beside many of their compounds, so one that has been made can seem unstable, most of all where that element is among its competing phases. In our tests, the formation energies of CoSb, Co₂P, Zr₂Co, HfCo₂, FeGe, FeSi and Cr₃Si lay about 0.1 to 0.2 eV per atom above measured ones, but those of Pt's alloys with Cr or Fe (CrPt₃, FePt, FePt₃ and Fe₃Pt) lay about as far below.", "A non-collinear magnetic order, of which none was calculated, may be lower.", "r²SCAN can give a metal moments that are too large, or that the real one lacks, and can choose the wrong order."], "caution": "Some of these results are doubtful; see the notes after them.", "structure": {"cell": {"a": 5.071, "c": 4.131}, "sites": [["W", "2c", "1/3", "2/3", 0.25], ["Co", "6h", 0.8373, 0.6746, 0.25]], "relaxed_in": "r²SCAN", "before_relaxation": {"source": "a measured one from the Crystallography Open Database", "space_group": "P6_3/mmc", "cell": {"a": 5.12, "c": 4.12}, "sites": [["W", "2c", "1/3", "2/3", 0.25], ["Co", "6h", 0.833, 0.666, 0.25]]}}, "values": {"formation_energy_eV_per_atom": 0.088, "energy_above_hull_meV_per_atom": 88, "cohesive_energy_eV_per_atom": 5.45, "band_gap_eV": 0.0, "states_at_fermi_level_per_eV_per_atom": 0.67, "unenhanced_sommerfeld_coefficient_mJ_per_K2_per_mol_of_atoms": 1.59, "density_g_per_cm3": 13.02, "volume_Å3_per_atom": 11.5, "magnetic_order": "antiferromagnetic", "kind_of_order_is_decided_in_this_method": true, "net_moment_μB_per_formula_unit": 0.0, "formation_energy_with_spin_orbit_eV_per_atom": 0.094, "band_gap_with_spin_orbit_eV": 0.0, "states_at_fermi_level_with_spin_orbit_per_eV_per_atom": 0.68, "dimensions_of_bonding": 3, "is_polar": false, "nearest_neighbours_Å": {"Co–Co": 2.48, "W–Co": 2.54}, "neighbours": {"W": "12 Co (6 at 2.54 and 6 at 2.55 Å) [anticuboctahedron]", "Co": "8 Co (2 at 2.48, 4 at 2.51 and 2 at 2.60 Å) and 4 W (2 at 2.54 and 2 at 2.55 Å) [anticuboctahedron]"}, "shortest_distances_of_other_pairs_Å": {"W–W": 3.58}, "lowest_mixture_of_other_formulas": [{"formula": "Co", "share_of_atoms": 0.75}, {"formula": "W", "share_of_atoms": 0.25}], "energy_above_that_mixture_meV_per_atom": 88}, "measured": ["Measured at an unlisted temperature: a = 5.120 Å and c = 4.120 Å (Magneli and Westgren, Zeitschrift für anorganische und allgemeine Chemie 238, 268, 1938; COD 1524836). Cells that old were often given in kX units, and so may be 0.2% too short. The relaxed volume is 1.6% smaller. In the measured cell, the relaxed fractional coordinates put every atom within 0.04 Å of its measured place.", "Measured: volume 11.69 Å³/atom (diffraction)."], "notes_on_the_results": {"notes": ["Learned potentials relaxed some other structures of this formula and put them higher, and DFT didn't calculate them, so one may still be lower. The nearest is in space group Pm-3m, and is estimated to lie about 35 meV per atom higher.", "The relaxed crystal is itself among the listed phases, one from the Materials Project, and the Materials Project or the COD lists a sample in its space group.", "In its magnetic order, a distortion strains the crystal by up to 0.6% and shifts atoms by up to 0.01 Å, which is averaged out in the structure that is given."]}, "run_times": {"relaxation_and_ground_state": ["r²SCAN single point, 7 runs (8 atoms): from 6 s (640 k-points, light settings) to 1.8 min (640 k-points, spin-polarised, light settings) on 4 vCPUs, summing to 5.5 min.", "r²SCAN single point, 11 runs (spin-polarised): from 12 s (16 atoms, 320 k-points, light settings) to 2.8 min (8 atoms, 640 k-points, light settings) on 16 vCPUs, summing to 17 min.", "r²SCAN relaxation, 3 runs (spin-polarised): from 26 s (8 atoms, 576 k-points, 5 steps) to 72 s (16 atoms, 210 k-points, 6 steps) on 16 vCPUs (AMD EPYC), summing to 2.6 min.", "r²SCAN single point, with its SCF unconverged, 3 runs (8 atoms, 640 k-points, spin-polarised, light settings): 5.6 to 7.1 min each on 4 vCPUs, summing to 19 min.", "r²SCAN single point with band energies (16 atoms, 448 k-points, bands at 240 k-points, spin-polarised): 59 s on 16 vCPUs (AMD EPYC).", "r²SCAN single point with density of states (16 atoms, 108 k-points, 864-point k-mesh for the density of states, spin-polarised): 42 s on 16 vCPUs (Intel Xeon).", "r²SCAN+SOC single point with density of states (16 atoms, 108 k-points, 864-point k-mesh for the density of states): 7.1 min on 16 vCPUs (AMD EPYC).", "Together these used 9.1 vCPU-hours."]}}